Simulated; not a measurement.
{"formula": "LaAgIn3", "space_group": "I4mm", "property": "electric field gradients and quadrupole couplings", "method": {"name": "r²SCAN", "program": "dft", "known_error": "In our tests on 74 crystals, 83 quadrupole couplings of various elements lay typically 10% from the measured ones, and within 25% four times in five, though small ones can be far off."}, "notes": ["The gradients are for atoms at rest. Vzz is the tensor's principal value of largest size. A coupling is the size of eQVzz/h, for the isotope's tabulated quadrupole moment Q (Stone, IAEA, INDC(NDS)-0833, 2021). A site's number counts its element's sites in the structure's order.", "Spin–orbit coupling is left out, which can move the gradients at and beside In. In our tests it moved some heavy elements' by next to nothing, and Bi's in Bi₂Se₃ by over half."], "caution": "Some of these results are doubtful; see the notes after them.", "structure": {"cell": {"a": 4.587, "c": 12.163}, "sites": [["La", "2a", 0, 0, 0], ["Ag", "2a", 0, 0, 0.379], ["In", "2a", 0, 0, 0.596], ["In", "4b", 0, 0.5, 0.2508]], "relaxed_in": "r²SCAN", "starting_structure": "a calculated one from the Alexandria database"}, "values": {"sites": {"La": {"Vzz_1e21_V_per_m2": 6.06, "asymmetry": 0.0, "isotope": "139La", "quadrupole_coupling_size_MHz": 30.2, "highest_NQR_line_MHz": 6.47}, "Ag": {"Vzz_1e21_V_per_m2": -2.51, "asymmetry": 0.0}, "In1": {"Vzz_1e21_V_per_m2": -3.92, "asymmetry": 0.0, "Vzz_axis": "along c (towards a neighbouring Ag)", "isotope": "115In", "quadrupole_coupling_size_MHz": 73.2, "highest_NQR_line_MHz": 12.2}, "In2": {"Vzz_1e21_V_per_m2": -8.98, "asymmetry": 0.71, "Vzz_axis": "along c", "isotope": "115In", "quadrupole_coupling_size_MHz": 168, "highest_NQR_line_MHz": 26.7}}}, "ground_state": {"method": "r²SCAN", "program": "dft", "energy_above_hull_meV_per_atom": 3, "magnetic_order": "none"}, "notes_on_the_results": {"notes": ["By Löwdin's projections, In1's p orbital along the axis of Vzz holds 0.83 electrons, and the two across it 0.75 each on average; In2's p orbital along the axis of Vzz holds 0.86 electrons, and the two across it 0.68 each on average. These counts move charge from anions to cations, so they compare only between sites with like neighbours, and to about 0.03 electron. In our tests an imbalance of under 0.2 electron followed the gradient poorly.", "At La and Ag, a coarser mesh of k-points may change the gradient by up to a quarter, or by 0.04 × 10²¹ V/m² where it is small."]}, "run_times": {"this_property": ["r²SCAN single point with electric field gradients, 2 runs (5 atoms): 25 s (1,600 k-points) and 36 s (3,087 k-points) on 4 vCPUs (AMD EPYC).", "r²SCAN single point (5 atoms, 800 k-points): 23 s on 4 vCPUs (AMD EPYC).", "Together these used 5.6 vCPU-minutes."]}}